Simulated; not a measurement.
{"formula": "Y2SeS2", "space_group": "Immm", "property": "refractive index and optical absorption", "method": {"name": "r²SCAN+rVV10 by independent particles, moved to HSE06's gap, without excitons, local fields, phonons or spin–orbit coupling", "program": "dft", "known_error": "In our tests on 54 crystals with direct gaps over 1.2 eV, it missed the refractive index measured below the gap by 3% on average, while Abbe numbers were about a quarter too high, and absorption near the edge was often only half the measured."}, "notes": ["The onsets share the error of HSE06's gap. In our tests on 150 semiconductors to which it gave 1 to 4 eV, HSE06 missed the measured gap by 0.3 eV on average, and was up to about 1 eV too narrow in ionic ones.", "Coordinates of k are in the reciprocal axes of the conventional cell.", "The remaining notes are on the crystal's structure and ground state.", "The gap in r²SCAN+rVV10 is typically 20 to 30% too narrow, by our tests."], "values": {"refractive_index_at_long_wavelengths": 2.37, "electronic_permittivity": 5.62, "refractive_index_at_589_nm": 2.53, "refractive_index_at_589_nm_by_polarisation": {"along a": 2.61, "along b": 2.46, "along c": 2.52}, "birefringence_at_long_wavelengths": 0.113, "birefringence_at_589_nm": 0.151, "abbe_number": 11, "onset_of_direct_absorption_at_1_per_μm_eV": 3.13, "onset_above_band_gap_eV": 0.45, "onset_of_direct_absorption_at_10_per_μm_eV": 3.55, "direct_absorption_at_589_nm_per_μm": 0, "efficiency_of_an_ideal_solar_cell_0.5_μm_thick_by_direct_absorption_percent": 2.6}, "structure": {"cell": {"a": 4.02, "b": 5.37, "c": 12.638}, "sites": [["Y", "4i", 0, 0, 0.1608], ["Se", "2b", 0, 0.5, 0.5], ["S", "4j", 0.5, 0, 0.306]], "relaxed_in": "r²SCAN+rVV10", "starting_structure": "a calculated one, made by putting other elements into a structure from the Materials Project or the Crystallography Open Database and relaxing it with the learned potential PET-OMat"}, "ground_state": {"method": "r²SCAN+rVV10", "program": "dft", "energy_above_hull_meV_per_atom": 14, "magnetic_order": "none"}, "notes_on_the_results": {"notes": ["Every transition is moved up by 0.55 eV, which makes the least direct gap 3.11 eV, as in HSE06. The band gap in HSE06 is 2.68 eV, and without phonons nothing is absorbed between the two.", "The transition across r²SCAN+rVV10's least direct gap, at the zone-boundary point k = (0, 0.5, 0.5), is weak: its Kane energy 2|p|²/m is 0.81 eV, as a mean over polarisations (0.00 along a, 0.23 along b and 2.2 along c). The first transition at that point whose mean Kane energy is 1 eV or more lies 0.66 eV higher.", "Some polarisation reaches 1 per μm at 3.11 eV, and at 3.43 eV all of them do, a spread of 0.32 eV. By axis, it is first reached at 3.34 eV along a, 3.43 eV along b and 3.11 eV along c.", "Up to 10 eV, the mean ε₂, smoothed, has peaks of 6.6 at 4.3 eV, 7.3 at 5.1 eV and 6.7 at 7.0 eV.", "Sunlight (AM1.5G) offers 4.2 mA/cm² above the band gap of 2.68 eV, of which a film 500 nm thick on a mirror, with no reflection at its front, absorbs 1.2 by direct transitions. With only the radiative loss of a perfect absorber with that gap, a film's efficiency would be 2.6%. With so indirect a gap a real film also absorbs with a phonon's help, as silicon does, and could be far more efficient."]}, "run_times": {"this_property": ["HSE06 single point with band energies (5 atoms, 72 k-points, bands at 1 k-point): 12 s on 16 vCPUs (AMD EPYC).", "r²SCAN+rVV10 single point with independent-particle optics, 2 runs (5 atoms, 144 k-points): 11 s (1 k-point for the optics, 22 empty bands) and 65 s (36 empty bands) on 4 vCPUs (AMD EPYC).", "Together these used 8.3 vCPU-minutes."]}}